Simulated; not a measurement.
{"formula": "AlGeO3", "space_group": "P-31m", "property": "surface energy and band edges", "of": {"face": "(1 0 -1 0)", "termination": "AlO2, with Ge2O2 at 1.42 Å beneath it as cut"}, "method": {"name": "r²SCAN on a slab, with HSE06 for the band edges that are marked so", "program": "dft", "known_error": "In our tests on ten faces, ionisation energies were on average 0.4 eV off in HSE06 and 0.8 in r²SCAN, and up to 1.1 and 1.7 too low (MgO), and seven faces' affinities 0.3 and 0.4 eV off on average, and up to 0.9 and 1.2; the surface energy is untested."}, "notes": ["The band edges are the crystal's own, and leave out the face's states in the gap.", "The cut breaks 14.3 Al–O (1.89 Å) bonds per nm², for the two new faces together.", "The slab is bare and stoichiometric. A learned potential (PET-OMat) chose its cut and starting positions, from which r²SCAN relaxed it, with its middle held. A reconstruction may have been missed.", "The remaining notes are on the crystal's structure and ground state.", "The gap in r²SCAN is typically 20 to 30% too narrow, by our tests."], "structure": {"cell": {"a": 4.822, "c": 5.785}, "sites": [["Al", "2c", "1/3", "2/3", 0], ["Ge", "2e", 0, 0, 0.2916], ["O", "6k", 0.3446, 0, 0.1798]], "relaxed_in": "r²SCAN", "starting_structure": "a calculated one from the Open Quantum Materials Database", "slab": {"atoms": 50, "thickness_A": 20.9, "surface_cell": {"a": 4.82, "b": 5.78, "gamma": 90.0}}}, "values": {"surface_energy_J_per_m2": 1.47, "ionisation_energy_eV": 6.94, "electron_affinity_eV": 2.84, "ionisation_energy_hse06_eV": 7.53, "electron_affinity_hse06_eV": 2.49, "gap_at_face_eV": 3.89, "empty_surface_states_below_conduction_bottom_eV": 0.21, "tensile_surface_stress_averaged_over_directions_N_per_m": 1.6, "outer_atoms_move_out_from_slab_middle_A": {"Al": -0.22, "O": 0.06}}, "ground_state": {"method": "r²SCAN", "program": "dft", "energy_above_hull_meV_per_atom": 19, "magnetic_order": "none"}, "run_times": {"this_property": ["The learned potential PET-OMat, first guess at the structure, which DFT may not use (10 atoms): 14 s on 4 vCPUs (AMD EPYC).", "The learned potential PET-OMat, screening and relaxations of candidate slabs, 3 runs (at most 128 atoms): from 57 s (1 face) to 5.7 min (14 faces) on 16 vCPUs, summing to 8.5 min.", "r²SCAN relaxation in a fixed cell, 3 runs (cell with vacuum): from 13 s (30 atoms, 16 k-points, 6 steps) to 29 s (30 atoms, 64 k-points, 2 steps) on 4 vCPUs, summing to 60 s.", "r²SCAN relaxation in a fixed cell, 4 runs (cell with vacuum): from 13 s (30 atoms, 12 k-points, 5 steps) to 32 s (80 atoms, 6 k-points, 8 steps) on 16 vCPUs (AMD EPYC), summing to 82 s.", "r²SCAN single point, 9 runs: from 6 s (10 atoms, 120 k-points) to 87 s (40 atoms, 144 k-points, cell with vacuum) on 4 vCPUs, summing to 3.9 min.", "r²SCAN single point, 3 runs (cell with vacuum): from 17 s (50 atoms, 20 k-points) to 23 s (80 atoms, 12 k-points) on 16 vCPUs (AMD EPYC), summing to 57 s.", "HSE06 single point with band energies (10 atoms, 4×4×4 k-mesh, bands at 1 k-point): 11 s on 16 vCPUs (AMD EPYC).", "r²SCAN single point with band energies, 2 runs (10 atoms, bands at 1 k-point): 3 s (81 k-points) and 6 s (4×4×4 k-mesh) on 4 vCPUs (AMD EPYC).", "r²SCAN single point with band energies, 2 runs (cell with vacuum): 41 s (50 atoms, 20 k-points, bands at 38 k-points) and 45 s (80 atoms, 12 k-points, bands at 22 k-points) on 16 vCPUs (AMD EPYC).", "HSE06 single point, 3 runs (cell with vacuum): from 92 s (30 atoms, 25 k-points) to 6.0 min (50 atoms, 6 k-points) on 16 vCPUs (AMD EPYC), summing to 9.8 min.", "Together these used 6.3 vCPU-hours.", "These runs were for 3 cuts of its faces together."]}}